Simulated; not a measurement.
{"formula": "Rh2TiSn", "space_group": "I4/mmm", "property": "relaxed structure and formation energy", "method": {"name": "r²SCAN", "program": "dft", "known_error": "On alloys and other crystals with few anions or none in our tests, it missed measured formation enthalpies by 0.05 eV per atom and volumes by 1.5% on average. Its competing phases and elements may have used any of our builds. Put on one zero, their energies agreed within 0.13 meV per atom in nine of ten, but about one magnetic run in fifty ended in another state."}, "notes": ["A learned potential took the relaxation's first steps, and DFT finished it. No distortion of lower symmetry was looked for, except any that an order of spins or orbitals brings, so the crystal may be unstable against one.", "The values with spin–orbit coupling rest on a further run, with no atom moved. All the others leave it out.", "The hull is built from a list of measured and predicted phases of these elements, in the same method. Most of those were relaxed by a learned potential and then loosely by DFT, which in a few left the potential's cell as it was.", "In our tests the cohesive energies of 22 transition metals missed by 0.4 eV per atom on average, and a compound carries its elements' errors in proportion.", "The states at the Fermi level are averaged over about 0.1 eV.", "r²SCAN puts grey tin, the reference for Sn, about 0.1 eV per atom too far below white tin, the metal (against the real difference in Mehl et al., arXiv:2010.07168). So a metal's formation energy can be about 0.1 eV too high for each Sn atom, as our fit to measured intermetallics also finds, with a wide scatter. That changes its energy above the hull only where elemental Sn is a competing phase."], "structure": {"cell": {"a": 4.12, "c": 7.311}, "sites": [["Rh", "4d", 0, 0.5, 0.25], ["Ti", "2a", 0, 0, 0], ["Sn", "2b", 0, 0, 0.5]], "relaxed_in": "r²SCAN", "before_relaxation": {"source": "a calculated one from the Open Quantum Materials Database", "space_group": "I4/mmm", "cell": {"a": 4.146, "c": 7.364}, "sites": [["Rh", "4d", 0, 0.5, 0.25], ["Ti", "2a", 0, 0, 0], ["Sn", "2b", 0, 0, 0.5]]}}, "values": {"formation_energy_eV_per_atom": -0.783, "energy_above_hull_meV_per_atom": 0, "cohesive_energy_eV_per_atom": 5.49, "band_gap_eV": 0.0, "states_at_fermi_level_per_eV_per_atom": 0.38, "unenhanced_sommerfeld_coefficient_mJ_per_K2_per_mol_of_atoms": 0.9, "density_g_per_cm3": 9.96, "volume_Å3_per_atom": 15.51, "magnetic_order": "none", "formation_energy_with_spin_orbit_eV_per_atom": -0.78, "band_gap_with_spin_orbit_eV": 0.0, "states_at_fermi_level_with_spin_orbit_per_eV_per_atom": 0.36, "dimensions_of_bonding": 3, "is_polar": false, "nearest_neighbours_Å": {"Rh–Sn": 2.75, "Rh–Ti": 2.75}, "neighbours": {"Rh": "4 Ti at 2.75 Å, 4 Sn at 2.75 Å and 4 Rh at 2.91 Å [cuboctahedron]", "Ti": "8 Rh at 2.75 Å and 4 Sn at 2.91 Å [cuboctahedron]", "Sn": "8 Rh at 2.75 Å and 4 Ti at 2.91 Å [cuboctahedron]"}, "lowest_mixture_of_other_formulas": [{"formula": "Ti2Rh3Sn2", "space_group": "R3m", "share_of_atoms": 0.583, "formation_energy_eV_per_atom": -0.754, "structure_is_by_analogy": true}, {"formula": "Ti2Rh5Sn", "space_group": "Pbam", "share_of_atoms": 0.333, "formation_energy_eV_per_atom": -0.79, "structure_is_from": "Alexandria"}, {"formula": "RhSn", "space_group": "Pnma", "share_of_atoms": 0.083, "formation_energy_eV_per_atom": -0.488, "structure_is_by_analogy": true}], "energy_above_that_mixture_meV_per_atom": -40}, "notes_on_the_results": {"notes": ["The formation energy is relative to fcc Rh, ω-Ti (lower in r²SCAN than its usual form) and grey Sn.", "The RhSn in the mixture lies 27 meV per atom below a measured form, which is in space group P2_13 (COD 1538742).", "Learned potentials relaxed some other structures of this formula and put them higher, and DFT didn't calculate them. The nearest is in space group Fm-3m, and is estimated to lie about 80 meV per atom higher.", "The relaxed crystal is itself among the listed phases, one from OQMD.", "No lower state came from starting with parallel or opposed spins."]}, "run_times": {"relaxation_and_ground_state": ["The learned potential PET-MAD, first guess at the structure, which DFT may not use (4 atoms): 10 s on 4 vCPUs (Intel Xeon).", "r²SCAN single point, 8 runs: from 6 s (4 atoms, 600 k-points, light settings) to 20 s (8 atoms, 300 k-points, spin-polarised, light settings) on 4 vCPUs (Intel Xeon), summing to 80 s.", "r²SCAN relaxation (4 atoms, 600 k-points, 6 steps): 10 s on 4 vCPUs (Intel Xeon).", "r²SCAN relaxation (4 atoms, 3,456 k-points, 5 steps): 8 s on 16 vCPUs (AMD EPYC).", "r²SCAN single point with band energies (4 atoms, 800 k-points, bands at 301 k-points): 10 s on 4 vCPUs (Intel Xeon).", "r²SCAN single point with density of states (4 atoms, 14×14×14 k-mesh): 11 s on 4 vCPUs (Intel Xeon).", "r²SCAN+SOC single point with density of states (4 atoms, 14×14×14 k-mesh): 11 s on 16 vCPUs (AMD EPYC).", "Together these used 13 vCPU-minutes."]}}